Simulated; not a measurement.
{"formula": "Nd2Tc2O7", "space_group": "Fd-3m", "property": "refractive index and optical absorption", "method": {"name": "r²SCAN by independent particles, moved to HSE06's gap, without excitons, local fields, phonons or spin–orbit coupling", "program": "our DFT code", "known_error": "We have no test on magnets or with 4f electrons held in the core, and in our tests on 54 other crystals with direct gaps over 1.2 eV, it missed the refractive index measured below the gap by 3% on average."}, "notes": ["The onsets share the error of HSE06's gap. In our one test on a magnet of a 4d or 5d metal HSE06's gap was about 2 eV wider than the measured one, and in 44 magnetic insulators of 3d metals it missed by 0.7 eV on average.", "The remaining notes are on the crystal's structure and ground state.", "Nd is calculated as trivalent, with its 4f electrons held in the core, so their moment and levels are left out. Its PAW file is pslibrary's, regenerated with an added f projector that was set by agreement with VASP.", "r²SCAN can choose the wrong magnetic order, or give one to a crystal that really has none."], "caution": "Some of these results are doubtful; see the notes after them.", "structure": {"origin_choice": 2, "cell": {"a": 10.449}, "sites": [["Nd", "16c", 0, 0, 0], ["Tc", "16d", 0.5, 0.5, 0.5], ["O", "8a", 0.125, 0.125, 0.125], ["O", "48f", 0.42, 0.125, 0.125]], "relaxed_in": "r²SCAN", "starting_structure": "a calculated one from the Materials Project"}, "values": {"refractive_index_at_long_wavelengths": 2.3, "electronic_permittivity": 5.3, "refractive_index_at_589_nm": 2.41, "abbe_number": 13, "onset_of_direct_absorption_at_1_per_μm_eV": 3.05, "onset_above_band_gap_eV": 0.22, "onset_of_direct_absorption_at_10_per_μm_eV": 3.27, "direct_absorption_at_589_nm_per_μm": 0, "efficiency_of_an_ideal_solar_cell_0.5_μm_thick_by_direct_absorption_percent": 3.8}, "ground_state": {"method": "r²SCAN", "program": "our DFT code", "energy_above_hull_meV_per_atom": 0, "magnetic_order_without_4f_moments": "antiferromagnetic"}, "notes_on_the_results": {"notes": ["Every transition is moved up by 1.36 eV, which makes the least direct gap 2.97 eV, as in HSE06. The band gap in HSE06 is 2.83 eV, and without phonons nothing is absorbed between the two.", "The transition across r²SCAN's least direct gap is weak: its Kane energy 2|p|²/m is 0.03 eV, as a mean over polarisations. The first transition at that point whose mean Kane energy is 1 eV or more lies 2.45 eV higher.", "The polarisations' onsets lie close together: their spread, from where one reaches 1 per μm to where all do, is 0.03 eV.", "Up to 10 eV, the mean ε₂, smoothed, has peaks of 4.2 at 4.0 eV, 5.4 at 5.9 eV and 6.5 at 8.2 eV.", "Sunlight (AM1.5G) offers 2.9 mA/cm² above the band gap of 2.83 eV, of which a film 500 nm thick on a mirror, with no reflection at its front, absorbs 1.6 by direct transitions. With only the radiative loss of a perfect absorber with that gap, a film's efficiency would be 3.8%.", "In a magnet one shift for all transitions is crude, and those within an ion's own shell, which colour many such crystals, are missing. Its magnetic order, with its orbitals, has less symmetry than the given structure, and so adds to any difference between polarisations. Domains, or warmth, would average that part out. The 4f electrons of Nd are held in the core, so every transition from or to them is missing, and the real crystal can absorb light below these onsets.", "The order of its spins splits polarisations that the given structure makes alike, so the spread of the onsets is unsure, and the birefringence may owe something to that order.", "The remaining notes are on the crystal's structure and ground state.", "In its magnetic order, a distortion shifts atoms by up to 0.03 Å, which is averaged out in the structure that is given.", "Without a U, the gap in r²SCAN of a compound with moments on an open d shell can be several times too narrow."]}, "run_times": {"this_property": ["Our DFT code, HSE06 single point with band energies (44 atoms, 18 k-points, bands at 6 k-points, spin-polarised): 14 min on 32 vCPUs (AMD EPYC).", "Our DFT code, r²SCAN single point with independent-particle optics, 2 runs (44 atoms, 64 k-points, spin-polarised): 59 s (1 k-point for the optics, 141 empty bands) and 41 min (205 empty bands) on 16 vCPUs (AMD EPYC).", "Together these used 18 vCPU-hours."]}}